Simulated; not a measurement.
{"formula": "TiVCrMn", "space_group": "P4mm", "property": "Bader charges", "method": {"name": "r²SCAN, with Bader's analysis of the density", "program": "our DFT code", "known_error": "In our tests on over 100 crystals, our DFT code's and VASP's mean charges of an element differed by 0.01 e in the median, and by about 0.3 e at most, in perchlorates, where our DFT code's match a calculation with all the electrons."}, "notes": ["A Bader charge is not an oxidation state: in a salt it's usually smaller, and in an alloy it also counts how the atoms share the space.", "Our own script averages the atoms' charges, and gives any maximum of the density on a bond between two like atoms of a non-metal or metalloid to those atoms.", "Electrons between the atoms, as in an electride, count as an atom's unless the density has a maximum there.", "The remaining notes are on the crystal's structure and ground state.", "r²SCAN puts the magnetic metals Cr, Fe and Co too low in energy beside many of their compounds, so one that has been made can seem unstable, most of all where that element is among its competing phases.", "r²SCAN can give a metal moments that are too large, or that the real one lacks, and can choose the wrong order."], "values": {"mean_charges_e": {"Ti": 0.99, "V": 0.48, "Cr": -0.64, "Mn": -0.82}, "mean_basin_volumes_Å3": {"Ti": 11.4, "V": 11.9, "Cr": 15.8, "Mn": 16.5}}, "structure": {"cell": {"a": 3.018, "c": 6.095}, "sites": [["Ti", "1a", 0, 0, 0], ["V", "1a", 0, 0, 0.5051], ["Cr", "1b", 0.5, 0.5, 0.7368], ["Mn", "1b", 0.5, 0.5, 0.2698]], "relaxed_in": "r²SCAN", "starting_structure": "a calculated one from the Alexandria database"}, "ground_state": {"method": "r²SCAN", "program": "our DFT code", "energy_above_hull_meV_per_atom": 51, "magnetic_order": "ferrimagnetic"}, "run_times": {"this_property": ["Our DFT code, r²SCAN single point with Bader charges (4 atoms, 3,872 k-points, spin-polarised): 5.3 min on 4 vCPUs (Intel Xeon)."]}}